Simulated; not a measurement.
{"formula": "YPt3Ga3", "space_group": "R-3", "property": "Bader charges", "method": {"name": "r²SCAN, with Bader's analysis of the density", "program": "our DFT code", "known_error": "In our tests on over 100 crystals, our DFT code's and VASP's mean charges of an element differed by 0.01 e in the median, and by about 0.3 e at most, in perchlorates, where our DFT code's match a calculation with all the electrons."}, "notes": ["A Bader charge is not an oxidation state: in a salt it's usually smaller, and in an alloy it also counts how the atoms share the space.", "Our own script averages the atoms' charges, and gives any maximum of the density on a bond between two like atoms of a non-metal or metalloid to those atoms.", "Electrons between the atoms, as in an electride, count as an atom's unless the density has a maximum there.", "The values leave out spin–orbit coupling."], "values": {"mean_charges_e": {"Y": 1.77, "Pt": -1.13, "Ga": 0.54}, "mean_basin_volumes_Å3": {"Y": 14.0, "Pt": 22.5, "Ga": 14.0}}, "structure": {"cell": {"a": 6.809, "c": 18.468}, "sites": [["Y", "6c", 0, 0, 0.161], ["Pt", "18f", 0.0086, 0.246, 0.5741], ["Ga", "18f", 0.0226, 0.4147, 0.3773]], "relaxed_in": "r²SCAN", "starting_structure": "a calculated one from the Alexandria database"}, "ground_state": {"method": "r²SCAN", "program": "our DFT code", "energy_above_hull_meV_per_atom": 80, "magnetic_order": "none"}, "run_times": {"this_property": ["Our DFT code, r²SCAN single point with Bader charges (14 atoms, 432 k-points): 20 s on 16 vCPUs (Intel Xeon)."]}}